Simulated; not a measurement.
{"step": "CH3OH* → CH3O* + H*", "face": "β-Mo₂N(001)", "about": "Part of a network of reactions for the thermal atomic layer deposition of Mo2N on itself. The slab was cut from the crystal at rev-vdW-DF2's lattice (a = 4.244, c = 7.987 Å), and is 10.3 Å thick, with its lowest 67% of atoms held and Mo and N outermost. In rev-vdW-DF2 it had the lowest surface energy of 12 endings with the film's own formula, of 8 low-index faces that aren't polar, each in its smallest cell. In rev-vdW-DF2's tests of this slab with Cl, CO and an adatom, a finer k-mesh than the energies' moved an energy of adsorption by up to 0.03 eV (1.3%), a wider cell (where the site was the same) by 0.01 eV (0.4%), and more held layers by 0.01 eV (0.6%), where the percentages are of those energies' mean size. In rev-vdW-DF2 3.5% of the bulk crystal's phonon modes are imaginary, down to 125i cm⁻¹, so it may distort, though this slab didn't. By that functional's static energies this ending would take up more N wherever the film is stable, so a lone fragment here binds to a face that would probably be partly covered. Vibrations are taken on a rigid slab, so by the reduced mass the stretch of a bond to one of its N, other than H's, can be a quarter or more too low. The film is taken to be this form of the crystal, though it may grow in another, or be amorphous.", "method": "Plane-wave PAW DFT in our DFT code. rev-vdW-DF2 made the structures and vibrations, from starts that learned potentials proposed, and r²SCAN+rVV10, optB88-vdW and RPBE are single points on those structures. optB88-vdW is close kin to rev-vdW-DF2, so their agreement shows little, and RPBE has no dispersion, so it binds large fragments too weakly. A star marks what is adsorbed. Each fragment is alone in its cell on a clean face, where a film that grows is crowded and rough. Energies are electronic, with no zero-point energy unless they say so. The slab is Mo72N36, with its lowest 72 atoms held, in a cell of 1.08 nm² by 27.5 Å, with a dipole correction. Its k-mesh is 2×2 shifted for structures and 3×3 shifted for energies, which are extrapolated from a Gaussian smearing of 0.2 eV. Each energy had a search for lower electronic states. rev-vdW-DF2's also tested for a magnet, and the other methods have spin only where it found one. Wavenumbers are with the slab held still, so by the reduced mass the stretch of a bond to one of its atoms is too low, by up to about half where that atom is much the lighter. Reactants and products are each at their lowest found, and apart, from runs that aren't among those timed here. Free molecules and solids were relaxed in rev-vdW-DF2 too, in cells and meshes of their own, and each method has one cutoff for them and the slab. Atoms count as bonded within 1.22 times the sum of their covalent radii plus 0.1 Å, and hollows of different stacking aren't told apart.", "search": "The learned potential PET-MAD began 18 scans and 40 guesses with the bonds half made, and refined the lowest, which it also tried at 24 other places. Another learned potential climbed from 32 copies of the lowest tops. DFT tried 3 of the lowest paths, and a lower one may exist. Moves between sites and conformers are taken to be faster than the step. One calculator jumped between all these structures, which is the likely cause of any warning on its trajectory's energy.", "known_errors": ["Against 15 barriers of small molecules on Ru, Rh, Ir and NiAl, derived from measurements (three are those of functionals that match molecular beams, one of them RPBE), the mean absolute error was 0.41 eV (46% of the mean size) in rev-vdW-DF2, 0.50 (55%) in r²SCAN+rVV10, 0.35 (39%) in optB88-vdW and 0.16 (18%) in RPBE. On average rev-vdW-DF2 put the 7 from the gas 0.56 eV (77%) too low, the 5 splittings on the surface 0.29 eV (31%) too low and the 3 recombinations 0.28 eV (22%) too high. In rev-vdW-DF2, 29 differences between them of over 0.2 eV (0.87 on average) were 58% off, and 86% had the right sign. So rev-vdW-DF2 missed our pass mark (0.2 eV and 25%, with differences under 50% off and 85% right in sign). RPBE met it. Trends between faces are barely tested. No measured case had a halogen, a precursor or a large ligand, or was on Mo or a silicide.", "A random 162 steps were searched again on PET-MAD alone, about three times as hard and from another seed. In rev-vdW-DF2 its top was over 0.1 eV lower (about 14% of a typical barrier) in 24, and that much higher in 11. Only 10 of the lower ones were converged saddles that lead to the products, and those were at most 0.5 eV lower.", "As a test of the program alone, VASP made r²SCAN+rVV10 single points on the same structures for 1099 steps of smaller fragments without spin. Its barriers differed from our DFT code's by a mean 0.004 eV (0.6% of their mean size), and by at most 0.03."], "outcome": "The top is a saddle that was converged on DFT's forces, with a negative curvature along its mode. DFT relaxations from its two sides gave the structures before and after it. Those could stop at 0.05 eV/Å, so either may be a shelf and no true minimum.", "top_above_the_reactants_eV": {"rev-vdW-DF2": 0.53, "r²SCAN+rVV10": 0.55, "optB88-vdW": 0.57, "RPBE": 0.7, "range": "0.17 eV, 29% of their mean size (0.04 eV without RPBE)"}, "top_above_the_free_molecule_eV": {"rev-vdW-DF2": -0.46, "r²SCAN+rVV10": -0.54, "optB88-vdW": -0.45, "RPBE": 0.37, "range": "0.91 eV, 200% of their mean size (0.09 eV without RPBE)", "signs": "differ, but only by RPBE's"}, "reaction_energy_eV": {"rev-vdW-DF2": -0.71, "r²SCAN+rVV10": -0.76, "optB88-vdW": -0.69, "RPBE": -0.58, "range": "0.18 eV, 26% of their mean size (0.07 eV without RPBE)", "signs": "agree"}, "rates": {"about": "By transition-state theory, at kT/h over the highest in free energy of the top and the two sides, with no tunnelling, diffusion or count of equivalent paths. Where two fragments meet, a constant is per site, and is to be multiplied by both coverages. The adsorbate's atoms vibrate harmonically on a rigid slab, with imaginary modes and those under 50 cm⁻¹ raised to that, which understates the entropy of what is loosely bound.", "°C": [200, 300, 400], "forward": {"rev-vdW-DF2_zero_point_change_to_the_top_eV": -0.24, "rev-vdW-DF2_prefactor_over_the_top_at_300_°C_per_s": "2.0e+12", "log10_rate_constant_per_s": {"rev-vdW-DF2": [9.1, 9.7, 10.2], "r²SCAN+rVV10": [8.9, 9.5, 10.0], "optB88-vdW": [8.7, 9.4, 9.8], "RPBE": [7.3, 8.2, 8.9], "range": [1.8, 1.5, 1.3], "range_without_RPBE": [0.4, 0.3, 0.4]}}, "backward": {"rev-vdW-DF2_zero_point_change_to_the_top_eV": -0.02, "rev-vdW-DF2_prefactor_over_the_top_at_300_°C_per_s": "7.1e+12", "log10_rate_constant_per_s": {"rev-vdW-DF2": [-0.2, 2.1, 3.8], "r²SCAN+rVV10": [-1.0, 1.5, 3.2], "optB88-vdW": [-0.4, 1.9, 3.6], "RPBE": [-0.7, 1.7, 3.4], "range": [0.8, 0.6, 0.6], "range_without_RPBE": [0.8, 0.6, 0.6]}}, "from_the_gas": {"about": "Of an ideal gas that is trapped at every collision, and then either leaves or takes this step, on 15 sites a nm².", "collisions_per_site_and_s_at_10_Pa": [14000.0, 13000.0, 12000.0], "log10_chance_per_collision": {"rev-vdW-DF2": [0.0, 0.0, 0.0], "r²SCAN+rVV10": [0.0, 0.0, 0.0], "optB88-vdW": [0.0, 0.0, 0.0], "RPBE": [-6.1, -5.6, -5.2], "range": [6.1, 5.6, 5.2], "range_without_RPBE": [0.0, 0.0, 0.0]}}}, "in_rev-vdW-DF2": {"apart": {"CH3OH*": "O to 1 Mo", "CH3O*": "O to 1 Mo", "H*": "H to 4 Mo"}, "along_the_path": {"before": {"eV_against_the_top_on_the_structures_mesh": -0.54, "parting_O5–H6_Å": 0.98, "bonded": "O to 1 Mo"}, "top": {"eV_against_the_top_on_the_structures_mesh": 0.0, "parting_O5–H6_Å": 1.33, "bonded": "O to 1 Mo"}, "after": {"eV_against_the_top_on_the_structures_mesh": -1.16, "parting_O5–H6_Å": 2.84, "bonded": "O to 1 Mo; H to 2 Mo"}}, "at_the_top": {"bonds_to_the_slab_Å": {"O5–Mo(s)": [2.16]}, "own_bonds_Å": {"C1–H2": 1.1, "C1–H3": 1.1, "C1–H4": 1.13, "C1–O5": 1.42}, "bader_charge_e": -0.47, "bader_charges_e": {"C1": 0.5, "H2": 0.02, "H3": 0.03, "H4": -0.06, "O5": -1.06, "H6": 0.09}, "work_function_eV": {"clean": 4.15, "with_it": 3.98}, "d_band_centre_of_the_bonded_atoms_when_clean_eV": -0.35, "largest_move_of_a_slab_atom_Å": 0.11, "wavenumbers_cm-1": "1320i 89 116 159 202 243 353 624 932 985 1113 1132 1369 1410 1433 2655 2945 3007", "structure_Å": "C1 0.00 0.00 2.49; H2 0.15 -0.57 3.42; H3 -0.30 1.03 2.72; H4 1.00 0.05 1.99; O5 -0.97 -0.64 1.68; H6 -0.33 -1.54 0.95; Mo(s) -1.61 0.14 -0.23"}}, "notes": ["No barrier was sought between the gas and its adsorbed state."], "run_times": ["a search for a fragment's poses with the learned potential PET-MAD (114 atoms): 260 s on 16 vCPUs (AMD EPYC).", "a search for a step's saddles with the learned potential PET-MAD (114 atoms): 1,559 s on 16 vCPUs (AMD EPYC).", "rev-vdW-DF2 search for a saddle and its ends in our DFT code, with the learned potential PET-MAD choosing the steps, 2 runs (114 atoms): 2,213 to 2,258 s each on 16 vCPUs (Intel Xeon).", "rev-vdW-DF2 relaxation of a slab in our DFT code (108 atoms): 56 s on 16 vCPUs (AMD EPYC).", "rev-vdW-DF2 single point on a slab in our DFT code, with a search for lower electronic states, 3 runs (108 to 114 atoms): 31 to 1,487 s each on 16 vCPUs (AMD EPYC, Intel Xeon).", "r²SCAN+rVV10 single point on a slab in our DFT code, with a search for lower electronic states, 2 runs (108 to 114 atoms): 227 to 498 s each on 16 vCPUs (AMD EPYC, Intel Xeon).", "optB88-vdW single point on a slab in our DFT code, with a search for lower electronic states, 2 runs (108 to 114 atoms): 95 to 142 s each on 16 vCPUs (AMD EPYC, Intel Xeon).", "RPBE single point on a slab in our DFT code, with a search for lower electronic states, 2 runs (108 to 114 atoms): 69 to 122 s each on 16 vCPUs (AMD EPYC, Intel Xeon).", "searches for saddles and their ends with a learned potential, and not DFT (114 atoms): 24 s on one shared H100.", "rev-vdW-DF2 force constants of an adsorbate by finite differences in our DFT code (114 atoms): 1,369 s on 16 vCPUs (Intel Xeon)."]}